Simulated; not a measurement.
{"material": "amorphous ZrO₂", "defect": "Sb in place of Zr", "method": "These results are calculated by density functional theory, in the hybrid HSE06 unless a key names another functional. The film is modelled by 6 periodic cells, with no surface, which were chosen from 12 for a low energy and a wide gap. First the learned potential PET-MAD-S 1.6 quenched them from the melt at about 70 K/ps, with springs to keep hot anions from pairing. r²SCAN then aged each by keeping whichever of over 100 local disturbances lowered it, and r²SCAN+rVV10 relaxed it to zero stress. Plain r²SCAN then relaxed its atoms once more. Each site is a random Zr atom of a cell. The film only relaxes about the defect, and isn't melted or annealed with it, so an impurity that was there during growth may be bonded otherwise. Our plane-wave PAW DFT code relaxed each charge at fixed volume and spin, first in r²SCAN (500 eV) from distorted starts and from the neighbouring charges' structures, and then in HSE06 (450 eV) from the best of those, at Γ. Spin–orbit coupling and zero-point motion are left out. Charged cells have Kumagai and Oba's correction, and vertical levels that of Gake et al., both in our own code, with the film's dielectric constants from perturbation theory in r²SCAN, at Γ in one to three of its cells.", "known_error": "In our tests, mostly on vacancies, H and main-group guests in oxides and nitrides, a site's thermodynamic level in HSE06 moved by 0.05 eV in VASP at the same structures (root mean square), by 0.2 in a cell four times as large, and by 0.2 with 60% more starts, which moved a mean of six sites by 0.1. Most hardly moved, and a few by 1 eV or more. Those starts moved HSE06's vertical levels by 0.4 eV, and formation energies in both HSE06 and r²SCAN by 0.2, apart from two sites in Si₃N₄. Where we compared them, HSE06's gaps of such cells lay from about 1.5 eV under measured ones (SiO₂ and AlN) to about 1 over (Nb₂O₅), so whether a level near an edge is in a real film's gap isn't settled.", "check_against_measurements": "In HSE06, eleven vertical levels in amorphous oxides were 0.9 eV from measured absorption, photoemission and detrapping energies (root mean square), which misses our bar of 0.6, though an absorption also has the attraction that these leave out. The error in a change was 1.2 eV, against 2.1 for predicting none. HSE06's thermodynamic levels in two silicate glasses failed against redox potentials in melts: under 80% of pairs were in order, and changes were worse than predicting none. A melt compensates each charge and these cells don't, and the errors follow the defect's charge, by about 1 eV for each unit.", "definitions": "A level is the Fermi level at which two relaxed charges are equal in energy, whatever barrier lies between them. A vertical level keeps the atoms of its first charge, and has no attraction between electron and hole. Each method's edges are its own highest filled and lowest empty levels of the same cell with nothing added. They can be tail states, and they and the film's own traps can lie on the miscoordinated atoms that a fast quench leaves. U is the level at which a charge gains an electron less that at which it loses one. It is given only at sites where every carrier is on or beside the defect, and the spin on the Sb changes in both steps with no bond between anions made or broken, so its mean needn't be the difference of the mean levels. A carrier counts as spread if under about half of it lies in a sphere of 15 atoms' volume. So small a cell can't hold a shallow, hydrogen-like state. A state with no unpaired electron is spin-restricted. Each method has its own state of each charge, which is the lowest that it found, except that one with a spread carrier has to be 0.7 eV lower to count, and one with a carrier trapped elsewhere 0.5 eV. Charges that weren't tried can be lower, as the film itself can trap further carriers. A bond is any contact within 0.45 Å of the covalent radii's sum that no third atom bridges at over 80°. Formation energies have the Fermi level at the method's own valence edge, and exchange atoms with rhombohedral Sb and ω-Zr. They leave out what the glass itself gained, where undoing the defect shows a gain. If the Sb held all the change, its formal valence would be the charge plus 4. An atom's spin or share is that in its Voronoi cell.", "charges_tried": ["+1", "0", "−1"], "site": "5 of 6", "place_angstrom": [4.32, 9.78, 4.24], "bonds_of_the_Zr_that_was_there_in_r2scan": "O at 2.02, O at 2.06, O at 2.07, O at 2.10, O at 2.15, O at 2.17 Å", "the_host_cells_atoms_by_number_of_bonds_in_r2scan": {"O": {"2": 2, "3": 42, "4": 27, "5": 1}, "Zr": {"5": 1, "6": 13, "7": 16, "8": 6}}, "structure_before_relaxing_made_from_the_r2scan_host": {"lattice_angstrom": [[11.204, 0.225, 0.148], [0.222, 10.818, -0.21], [0.147, -0.21, 11.094]], "positions_angstrom": {"O1": [10.89, 10.2, 6.5], "O2": [0.36, 4.47, 8.98], "O3": [2.7, 1.7, 4.26], "O4": [1.97, 10.28, 7.81], "O5": [10.08, 2.82, 10.54], "O6": [5.48, 2.83, 4.78], "O7": [5.04, 0.45, 3.21], "O8": [6.17, 8.89, 4.09], "O9": [1.92, 9.09, 10.5], "O10": [4.14, 3.15, 9.76], "O11": [0.84, 1.11, 2.37], "O12": [7.77, 1.85, 2.73], "O13": [2.63, 1.55, 0.39], "O14": [1.19, 3.8, 0.32], "O15": [4.67, 7.08, 9.78], "O16": [3.24, 2.9, 6.46], "O17": [1.28, 7.68, 4.29], "O18": [2.52, 5.21, 7.84], "O19": [7.47, 0.06, 6.06], "O20": [2.7, 5.44, 1.47], "O21": [10.28, 1.81, 4.56], "O22": [6.87, 7.38, 0.7], "O23": [0.3, 4.13, 6.04], "O24": [10.19, 2.56, 7.76], "O25": [10.8, 9.93, 1.43], "O26": [4.38, 7.54, 1.71], "O27": [7.12, 6.85, 3.22], "O28": [11.03, 7.25, 10.78], "O29": [4.79, 0.23, 5.97], "O30": [9.69, 4.94, 4.52], "O31": [9.7, 10.87, 9.05], "O32": [9.7, 5.46, 0.85], "O33": [10.07, 2.91, 2.05], "O34": [9.14, 7.84, 1.9], "O35": [2.51, 10.11, 5.38], "O36": [2.15, 5.13, 4.26], "O37": [9.0, 8.88, 10.55], "O38": [9.23, 0.97, 0.76], "O39": [6.36, 2.26, 7.9], "O40": [8.51, 8.19, 6.68], "O41": [6.8, 10.05, 9.03], "O42": [8.43, 10.26, 3.4], "O43": [9.81, 7.74, 4.38], "O44": [4.18, 0.34, 8.48], "O45": [7.2, 5.64, 5.64], "O46": [0.42, 6.78, 6.59], "O47": [3.89, 7.79, 4.62], "O48": [4.35, 9.53, 10.66], "O49": [1.83, 1.82, 8.64], "O50": [10.95, 10.18, 3.94], "O51": [1.6, 7.66, 1.62], "O52": [2.91, 10.03, 2.82], "O53": [8.48, 4.42, 7.31], "O54": [7.82, 2.66, 5.45], "O55": [4.72, 5.53, 3.45], "O56": [4.66, 5.13, 5.95], "O57": [5.74, 7.42, 6.9], "O58": [7.32, 7.23, 9.29], "O59": [0.99, 1.46, 6.32], "O60": [2.79, 7.69, 7.61], "O61": [0.53, 0.34, 10.2], "O62": [7.14, 1.96, 10.75], "O63": [0.31, 8.46, 8.47], "O64": [6.81, 9.99, 0.74], "O65": [9.6, 6.25, 8.82], "O66": [7.54, 4.67, 2.09], "O67": [2.15, 6.25, 10.26], "O68": [5.98, 4.94, 8.21], "O69": [3.77, 3.03, 2.38], "O70": [11.19, 6.23, 2.79], "O71": [7.97, 4.44, 10.28], "O72": [5.27, 4.54, 0.44], "Zr73": [6.42, 3.89, 6.37], "Zr74": [3.07, 7.94, 0.08], "Zr75": [6.74, 1.24, 4.27], "Zr76": [5.82, 5.89, 1.76], "Zr77": [6.13, 8.51, 10.31], "Zr78": [9.62, 4.12, 9.04], "Zr79": [8.42, 3.24, 0.89], "Zr80": [3.2, 1.03, 2.34], "Zr81": [0.26, 2.06, 0.53], "Zr82": [7.96, 0.06, 10.62], "Zr83": [11.11, 0.8, 8.26], "Zr84": [11.08, 8.49, 2.81], "Zr85": [0.84, 6.49, 8.65], "Zr86": [8.92, 6.85, 10.73], "Zr87": [10.99, 9.47, 10.43], "Zr88": [6.07, 3.49, 9.68], "Zr89": [9.68, 0.8, 2.75], "Zr90": [4.27, 6.28, 7.85], "Zr91": [3.67, 3.69, 4.51], "Zr92": [6.09, 0.3, 7.6], "Zr93": [0.67, 5.75, 0.69], "Zr94": [7.34, 8.83, 2.36], "Zr95": [0.93, 0.61, 4.47], "Zr96": [1.55, 3.49, 7.53], "Zr97": [9.26, 9.5, 5.44], "Zr98": [7.84, 6.55, 7.5], "Zr99": [3.29, 3.73, 0.51], "Zr100": [2.96, 0.88, 6.88], "Zr101": [2.69, -0.08, 9.9], "Zr102": [9.7, 3.31, 5.79], "Zr103": [1.42, 8.63, 6.53], "Zr104": [9.01, 5.92, 2.86], "Zr105": [5.75, 6.85, 4.9], "Zr106": [2.85, 6.77, 3.14], "Zr107": [0.25, 5.83, 4.84], "Sb108": [4.32, 9.78, 4.24]}}, "gap_in_hse06_ev": 5.26, "gap_in_r2scan_ev": 4.09, "levels": [{"charges": "+1/0", "above_valence_edge_in_hse06_ev": 3.83, "below_conduction_edge_in_hse06_ev": 1.43, "above_valence_edge_in_r2scan_ev": 3.01}, {"charges": "0/−1", "above_valence_edge_in_hse06_ev": 2.76, "below_conduction_edge_in_hse06_ev": 2.5, "above_valence_edge_in_r2scan_ev": 2.01}, {"charges": "+1/−1", "above_valence_edge_in_hse06_ev": 3.29, "below_conduction_edge_in_hse06_ev": 1.97, "above_valence_edge_in_r2scan_ev": 2.51}], "vertical_levels": [{"from_charge": "+1", "to_charge": "0", "above_valence_edge_in_hse06_ev": 5.04, "below_conduction_edge_in_hse06_ev": 0.22}, {"from_charge": "0", "to_charge": "+1", "above_valence_edge_in_hse06_ev": 2.22, "below_conduction_edge_in_hse06_ev": 3.04}, {"from_charge": "0", "to_charge": "−1", "above_valence_edge_in_hse06_ev": 4.26, "below_conduction_edge_in_hse06_ev": 1.0}, {"from_charge": "−1", "to_charge": "0", "above_valence_edge_in_hse06_ev": 1.19, "below_conduction_edge_in_hse06_ev": 4.07}], "u_by_charge_in_hse06_ev": {"0": -1.07}, "states_in_hse06": [{"charge": "+1", "unpaired_electrons": 0, "lowest_of_the_charges_tried_at_fermi_levels": "below 3.29 eV", "formation_energy_in_r2scan_ev": 5.01, "correction_included_in_hse06_ev": 0.08, "bonds_of_the_added_Sb": "O at 1.93, O at 1.95, O at 1.98, O at 1.99, O at 2.04, O at 2.11 Å", "unpaired_electrons_tried_in_either_method": [0], "starts": {"HSE06": 1, "r²SCAN": 7}, "largest_force_ev_per_angstrom": 0.021, "relaxed_positions_of_atoms_that_moved_over_0.15_angstrom": {"O7": [4.96, 0.47, 3.39], "O8": [6.05, 8.89, 4.0], "O29": [4.72, 0.0, 6.0], "O52": [3.08, 9.9, 2.77]}}, {"charge": "0", "unpaired_electrons": 1, "carriers": "on or beside the defect", "formation_energy_in_r2scan_ev": 8.02, "bonds_of_the_added_Sb": "O at 1.97, O at 2.00, O at 2.06, O at 2.14, O at 2.27, O at 2.29 Å", "atoms_with_most_spin": [{"atom": "Sb108", "spin": 0.33}, {"atom": "O29", "spin": 0.13, "from_the_added_atom_angstrom": 2.3, "bonds": "Zr at 2.03, Zr at 2.11, Sb at 2.29, Zr at 2.67 Å"}], "unpaired_electrons_tried_in_either_method": [1], "starts": {"HSE06": 1, "r²SCAN": 13}, "largest_force_ev_per_angstrom": 0.033, "relaxed_positions_of_atoms_that_moved_over_0.15_angstrom": {"O29": [4.83, 0.41, 6.02], "O52": [3.09, 9.88, 2.71]}}, {"charge": "−1", "unpaired_electrons": 0, "carriers": "on or beside the defect", "lowest_of_the_charges_tried_at_fermi_levels": "above 3.29 eV", "formation_energy_in_r2scan_ev": 10.03, "correction_included_in_hse06_ev": 0.08, "bonds_of_the_added_Sb": "O at 1.97, O at 2.00, O at 2.02, O at 2.36, O at 2.42 Å", "unpaired_electrons_tried_in_either_method": [0, 2], "starts": {"HSE06": 1, "r²SCAN": 19}, "largest_force_ev_per_angstrom": 0.03, "relaxed_positions_of_atoms_that_moved_over_0.15_angstrom": {"O3": [2.68, 1.59, 4.35], "O6": [5.58, 3.12, 4.62], "O8": [6.05, 8.76, 3.87], "O10": [4.24, 2.81, 9.96], "O13": [2.57, 1.45, 0.5], "O20": [2.59, 5.33, 1.53], "O26": [4.34, 7.41, 1.58], "O29": [5.05, 1.07, 6.09], "O35": [2.23, 10.1, 5.35], "O39": [6.55, 2.31, 8.09], "O44": [4.17, 0.19, 8.32], "O52": [3.21, 9.8, 2.78], "O54": [7.77, 2.62, 5.62], "O68": [5.83, 4.88, 8.27], "Zr75": [6.63, 1.32, 4.35], "Zr80": [3.19, 0.93, 2.46], "Zr95": [0.8, 0.65, 4.57], "Sb108": [4.33, 9.66, 4.4]}}]}